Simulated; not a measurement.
{"formula": "AgScZrSe4", "space_group": "Imma", "property": "phonon spectrum", "method": {"name": "harmonic phonons by finite displacements in r²SCAN+rVV10", "program": "The DFT code for the forces and phonopy 4.13 for the interpolation, with our own scripts for the force constants and sums", "known_error": "In our tests of r²SCAN on insulators without moments, the highest optical frequency at Γ, without any longitudinal shift, was typically 1.3% from the measured one (91 crystals) and the entropy at 298 K 1.2% (62), with nine in ten within about 6 and 4%, but one soft polar mode was 30% too low."}, "notes": ["The force constants are from frozen waves at 5 distinct wavevectors, on a superlattice that is at least 15 Å across.", "The LO–TO splitting is from Born charges and ε∞ found by perturbation theory with r²SCAN.", "The optical frequencies at Γ are without the shift of the longitudinal modes.", "The sums over the modes are given whether or not the crystal survives to each temperature, and leave out anharmonicity and thermal expansion.", "An instability between the calculated wavevectors could be missed, as could a weak one to a uniform strain.", "The Debye temperature is that of a Debye spectrum with the same mean frequency, and can lie far from the usual one, which rests on the sound waves.", "The dispersion's lines are in the reciprocal axes of the conventional cell, and run from Γ up to the wave that doubles the primitive cell. A point with * is interpolated, which is least sure for the lowest branches, and can make a real mode imaginary. At ζ = 0 the longitudinal modes have their shift for that direction.", "Wavevectors q are in the reciprocal axes of the conventional cell.", "The remaining notes are on the crystal's structure and ground state.", "r²SCAN+rVV10 puts Cu's and Ag's filled d levels too high, so such a compound's gap is typically 0.6 to 1.1 eV too narrow, and can close."], "values": {"has_imaginary_modes": false, "highest_frequency_cm-1": 288, "optical_frequencies_at_gamma_cm-1": [52, 52, 59, 61, 63, 65, 75, 77, 79, 82, 91, 117, 122, 125, 134, 136, 142, 149, 150, 151, 156, 160, 162, 168, 170, 172, 172, 177, 190, 193, 195, 196, 200, 207, 221, 252, 259, 272, 286], "highest_longitudinal_frequency_at_gamma_cm-1": 288, "frequencies_at_zone_boundary_cm-1": {"q = (0, 1/2, 1/2)": [27, 27, 48, 52, 56, 65, 65, 69, 69, 75, 81, 102, 103, 110, 115, 119, 122, 124, 134, 135, 142, 149, 154, 160, 161, 162, 165, 168, 179, 181, 186, 194, 199, 199, 217, 225, 227, 230, 244, 251, 267, 276], "q = (1/2, 0, 1/2)": [28, 30, 47, 50, 52, 67, 69, 70, 77, 83, 90, 93, 101, 109, 114, 125, 129, 130, 132, 136, 150, 154, 155, 156, 167, 169, 172, 175, 180, 183, 186, 195, 198, 202, 205, 211, 216, 237, 239, 243, 265, 287], "q = (0, 0, 1)": [35, 39, 42, 50, 58, 69, 69, 72, 78, 87, 92, 99, 100, 105, 110, 121, 123, 124, 132, 141, 144, 145, 159, 160, 162, 163, 168, 175, 175, 196, 197, 198, 201, 212, 216, 223, 224, 228, 236, 239, 258, 269], "q = (1/2, 1/2, 0)": [38, 38, 45, 45, 69, 69, 74, 74, 76, 76, 96, 96, 105, 105, 111, 111, 132, 132, 133, 133, 152, 152, 154, 154, 168, 168, 174, 174, 177, 177, 185, 185, 209, 209, 214, 214, 240, 240, 244, 244, 256, 256]}, "dispersion_cm-1": {"(ζ, 0, 0)": {"ζ = 0": [0, 0, 0, 52, 54, 59, 61, 64, 65, 75, 77, 79, 82, 91, 122, 125, 134, 136, 142, 149, 149, 150, 156, 160, 162, 168, 170, 170, 172, 177, 190, 193, 195, 196, 200, 205, 207, 221, 252, 259, 286, 288], "ζ = 1/2*": [26, 44, 45, 47, 58, 65, 70, 71, 78, 79, 89, 90, 97, 103, 120, 125, 129, 133, 133, 141, 144, 154, 157, 160, 168, 169, 171, 172, 178, 182, 195, 197, 200, 203, 203, 211, 213, 230, 237, 250, 267, 281], "ζ = 1": [35, 39, 42, 50, 58, 69, 69, 72, 78, 87, 92, 99, 100, 105, 110, 121, 123, 124, 132, 141, 144, 145, 159, 160, 162, 163, 168, 175, 175, 196, 197, 198, 201, 212, 216, 223, 224, 228, 236, 239, 258, 269]}, "(0, ζ, 0)": {"ζ = 0": [0, 0, 0, 52, 52, 59, 63, 63, 65, 75, 77, 79, 82, 91, 117, 122, 125, 134, 136, 142, 149, 151, 151, 156, 160, 162, 168, 172, 172, 177, 178, 190, 195, 196, 200, 207, 221, 240, 259, 267, 272, 286], "ζ = 1/2*": [25, 46, 50, 52, 59, 64, 66, 66, 66, 72, 83, 93, 99, 105, 114, 120, 125, 130, 135, 137, 143, 146, 158, 158, 160, 165, 167, 171, 178, 181, 183, 196, 200, 205, 207, 217, 230, 243, 245, 253, 265, 267], "ζ = 1": [35, 39, 42, 50, 58, 69, 69, 72, 78, 87, 92, 99, 100, 105, 110, 121, 123, 124, 132, 141, 144, 145, 159, 160, 162, 163, 168, 175, 175, 196, 197, 198, 201, 212, 216, 223, 224, 228, 236, 239, 258, 269]}, "(0, 0, ζ)": {"ζ = 0": [0, 0, 0, 52, 52, 59, 61, 63, 65, 75, 77, 79, 82, 94, 117, 122, 125, 134, 136, 142, 150, 151, 156, 160, 161, 168, 170, 172, 172, 175, 181, 193, 195, 196, 200, 207, 221, 224, 252, 272, 276, 286], "ζ = 1/2*": [26, 31, 49, 49, 54, 58, 65, 67, 70, 72, 84, 84, 87, 103, 118, 121, 123, 132, 136, 142, 147, 158, 158, 158, 160, 163, 165, 175, 175, 185, 195, 195, 197, 200, 204, 207, 218, 228, 245, 265, 266, 279], "ζ = 1": [35, 39, 42, 50, 58, 69, 69, 72, 78, 87, 92, 99, 100, 105, 110, 121, 123, 124, 132, 141, 144, 145, 159, 160, 162, 163, 168, 175, 175, 196, 197, 198, 201, 212, 216, 223, 224, 228, 236, 239, 258, 269]}}, "density_of_states": {"bin_width_cm-1": 20, "percent_of_modes": [0, 4, 8, 12, 6, 7, 11, 11, 12, 8, 9, 4, 5, 4, 1]}, "mean_frequency_cm-1": 144, "mean_frequency_by_element_cm-1": {"Ag": 90, "Sc": 195, "Zr": 140, "Se": 147}, "debye_temperature_of_the_mean_frequency_K": 277, "widest_gap_cm-1": 0, "zero_point_energy_meV_per_atom": 26.8, "vibrational_free_energy_meV_per_atom": {"50 K": 26, "100 K": 21, "200 K": -2, "298 K": -36, "600 K": -184, "1000 K": -440}, "vibrational_entropy_J_per_K_mol_atoms": {"50 K": 5.4, "100 K": 14.6, "200 K": 28.6, "298 K": 37.9, "600 K": 54.9, "1000 K": 67.5}, "isochoric_heat_capacity_J_per_K_mol_atoms": {"50 K": 9.1, "100 K": 17.3, "200 K": 22.5, "298 K": 23.8, "600 K": 24.6, "1000 K": 24.8}, "isochoric_specific_heat_at_298_K_J_per_g_K": 0.297, "mean_on_site_force_constant_N_per_m": {"Ag": 64, "Sc": 113, "Zr": 131, "Se": 115}, "rms_displacement_along_one_axis_at_298_K_Å": {"Ag": 0.13, "Sc": 0.112, "Zr": 0.115, "Se": 0.106}, "rms_displacement_along_one_axis_at_0_K_Å": {"Ag": 0.047, "Sc": 0.05, "Zr": 0.044, "Se": 0.043}, "rms_displacement_by_axis_at_298_K_Å": {"Ag": {"a": 0.124, "b": 0.138, "c": 0.129}, "Sc": {"a": 0.116, "b": 0.111, "c": 0.111}, "Zr": {"a": 0.106, "b": 0.128, "c": 0.11}, "Se": {"a": 0.105, "b": 0.11, "c": 0.104}}}, "structure": {"cell": {"a": 7.889, "b": 7.914, "c": 11.181}, "sites": [["Ag", "4e", 0, 0.25, 0.6204], ["Sc", "4a", 0, 0, 0], ["Zr", "4c", 0.25, 0.25, 0.25], ["Se", "8h", 0, 0.0162, 0.2434], ["Se", "8i", 0.2318, 0.25, 0.0106]], "relaxed_in": "r²SCAN+rVV10", "starting_structure": "a calculated one from the Alexandria database"}, "ground_state": {"method": "r²SCAN+rVV10", "program": "dft", "energy_above_hull_meV_per_atom": 6, "magnetic_order": "none"}, "notes_on_the_results": {"notes": ["The zone's boundary is listed only where a wave doubles the cell. The softest mode there has 53% of its kinetic energy on Se, 24% on Zr and 18% on Ag.", "The spectrum has no gap wider than 6 cm⁻¹."]}, "run_times": {"this_property": ["r²SCAN+rVV10 single point, 65 runs: from 24 s (14 atoms, 6×6×6 k-mesh) to 3.9 min (28 atoms, 108 k-points) on 16 vCPUs, summing to 1.8 h.", "r²SCAN DFPT permittivity and Born charges with their ground state (14 atoms, 5×5×5 k-mesh, further k-points of its own for the field's response): 2.1 min on 16 vCPUs (Intel Xeon).", "phonopy, phonon spectrum and thermal properties from given force constants (14 atoms): 6 s on 4 vCPUs (Intel Xeon).", "phonopy, phonon density of states from given force constants (14 atoms): 3 s on 4 vCPUs (Intel Xeon).", "phonopy, phonon dispersion from given force constants (14 atoms): 3 s on 4 vCPUs (Intel Xeon).", "Together these used 29 vCPU-hours."]}}